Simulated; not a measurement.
{"formula": "BaHfN2", "space_group": "P4/nmm", "property": "point defect", "of": {"defect": "Ba on Hf's site"}, "method": {"name": "r²SCAN supercell at one k-point, searched from several starting structures in PBEsol, relaxed in VASP, given its energies by single points in our DFT code, corrected for its size, and set against HSE06's band edges", "program": "VASP 6.6.1 for the supercells' structures, with our DFT code for their energies, our DFT code for the band edges and the permittivity, and pydefect 0.10.1 for the correction", "known_error": "This sort of defect wasn't checked systematically, but donors' levels deeper than 0.1 eV were 0.4 eV from measured ones on average, and anion vacancies' 0.6 eV; formation energies were 0.5 eV off for Schottky and Frenkel pairs, nearly all in halides, and a like calculation of neutral oxygen vacancies was 0.8 eV off. All those tests but the oxygen vacancies' had VASP's energies for the supercells, and not our DFT code's. The cells weren't relaxed again in our DFT code, which would usually change the energies only slightly. A capture's relaxation and emission peak are more sensitive to that."}, "notes": ["Charges from +4 to −2 were calculated, in a supercell of 64 atoms whose images lie 11.7 Å apart. There, at one mean-value k-point, away from Γ, VASP relaxed 22 defect structures with PBEsol, and then, with r²SCAN, the best at each charge that the defect held. A relaxation stops, often at its first step in the second functional, once it is predicted to gain under 4 meV more in the first or 8 meV in the second, and that gain is counted. One that runs out of steps may have up to 50 meV left. The size correction (after Kumagai and Oba) uses a static permittivity of 20 to 31 by axis.", "N₂ is taken as no richer than at 1000 K and 1 bar, and all else is at 0 K.", "This Ba has no valence electron left to give once the defect's charge is −2, so at +4 the further holes are on the host's atoms, some of which may have formed a new bond. Only the nearest neighbours are listed, so longer bonds may be left out.", "The remaining notes are on the crystal's structure and ground state.", "The gap in r²SCAN is typically 20 to 30% too narrow, by our tests."], "structure": {"origin_choice": 2, "cell": {"a": 4.132, "c": 8.394}, "sites": [["Ba", "2c", 0.25, 0.25, 0.3486], ["Hf", "2c", 0.25, 0.25, 0.9145], ["N", "2a", 0.75, 0.25, 0], ["N", "2c", 0.25, 0.25, 0.679]], "relaxed_in": "r²SCAN", "starting_structure": "a calculated one from the Materials Project"}, "values": {"host_band_gap_eV": 2.29, "stable_charges": null, "transition_levels": [{"charges": "0/-1", "above_valence_band_eV": null, "below_conduction_band_eV": null}, {"charges": "-1/-2", "above_valence_band_eV": 1.39, "below_conduction_band_eV": 0.9}], "formation_energy_with_fermi_level_at_valence_band_top_eV": {"0": null, "-1": 3.37, "-2": 4.76}, "formation_energy_with_fermi_level_in_mid_gap_eV": 2.23, "growth_for_these_energies": {"favours_the_defect": "most", "chemical_potentials_from_elements_at_0_K_eV": {"Ba": -0.38, "Hf": -3.86}, "in_equilibrium_with": ["N₂ gas at 1000 K and 1 bar", "solid Ba₅Hf₂N₆ (structure by analogy)"]}, "opposite_growth": {"chemical_potentials_from_elements_at_0_K_eV": {"Ba": 0.0, "Hf": -1.37}, "in_equilibrium_with": ["solid HfN from OQMD"], "adds_to_formation_energy_eV": 2.1}, "unpaired_electrons": {"-1": 1, "-2": 0}, "capture_of_a_carrier": {"charge_before": -2, "captures": "hole", "zero_phonon_line_eV": 1.39, "relaxation_energy_eV": 0.5, "mean_phonon_energy_meV": 34, "huang_rhys_factor": 14.8, "classical_barrier_to_nonradiative_capture_eV": 0.4, "emission_peak_if_radiative_eV": 0.9, "emission_width_at_300_K_eV": 0.4}}, "ground_state": {"method": "r²SCAN", "program": "our DFT code", "energy_above_hull_meV_per_atom": 0, "magnetic_order": "none"}, "notes_on_the_results": {"notes": ["Aligned by the mean electrostatic potential, HSE06's valence-band top lies 0.46 eV below r²SCAN's, and its conduction-band bottom 0.12 eV above r²SCAN's, whose gap is 1.70 eV with the supercell's settings. These values leave out spin–orbit coupling, which narrows the ground state's gap by 0.07 eV. Unless it is said below, a deep level stays put while those edges move, so its depth changes by that edge's shift.", "The formation energies and levels are from single points in our DFT code with r²SCAN, at the same k-point, on the structures that VASP relaxed: the perfect cell's and the defect's at charges of +4, +3, +2, +1, 0, −1 and −2. The elements' energies are our DFT code's too, as the chemical potentials are. The structures, the spins, the orbitals that decide which states count and the relaxation that follows a capture are VASP's. So are r²SCAN's own gap and band edges above.", "The level (0/−1) isn't given: a further hole may well be held like the one before it, but this method can't show how deeply.", "At a charge of −2, it has 5 N at 2.46 to 2.63 Å, where Hf had 5 N at 1.98 to 2.19 Å, and one N atom has moved 0.7 Å away from the defect's site. At a charge of −1, with one unpaired electron and 70% of the atoms' spin on one N, it has 5 N at 2.42 to 2.61 Å, where Hf had 5 N at 1.98 to 2.19 Å, and lies 0.3 Å off the site, and one N atom has moved 0.7 Å away from the defect's site. At a charge of +3, with one unpaired electron and 60% of the atoms' spin on three Hf and one Ba, it has 5 N at 2.59 to 2.98 Å, where Hf had 5 N at 1.98 to 2.19 Å, and lies 0.5 Å off the site, and 2 N atoms have moved 2.0 to 2.5 Å off their sites. At a charge of +4, it has 5 N at 2.59 to 3.00 Å, where Hf had 5 N at 1.98 to 2.19 Å, and lies 0.5 Å off the site, and 2 N atoms have moved 1.9 to 2.5 Å off their sites.", "At a charge of −2 the defect can capture a hole from the valence-band top, which frees 1.39 eV. The atoms then move, by 3.2 amu^½ Å in mass-weighted distance, and give 0.50 eV to phonons, so the emission peaks at 0.90 eV. Of that relaxation, 0.22 eV is the correction for the cell's size, mostly for the ions' polarisation beyond it. The motion and its forces are only those within the cell. By the forces that set off that motion, the phonons' mean energy is 34 meV, and so the Huang–Rhys factor is 15. That makes the band 0.30 eV wide at half its height in the cold, and 0.40 eV at 300 K. The two states' parabolas cross 0.40 eV up, which is the classical barrier to capture without light. Any error in HSE06's gap passes into these energies. Stiff modes rule the phonons' mean energy, so the Huang–Rhys factor is a lower bound. In our tests in GaN, this method's emission peaks were 0.15 to 0.9 eV too low.", "These further numbers aren't settled. By r²SCAN's own states, at +4, +3, +2, +1, 0, −1 and −2, (0/−1) lies 0.13 eV inside the valence band, and (+3/−1) lies 0.35 eV above the valence-band top. A carrier in a wide orbital is counted from its band edge there, and moves with it from r²SCAN to HSE06. The energy of so spread a hole depends on the cell. At its one k-point, the perfect crystal's highest filled level lies 0.19 eV below the valence-band top.", "The closed shell at a charge of +2 came out unstable beside a stable open one, from whose structure it wasn't started. So a lower form or spin of it may have been missed, and its energy and levels aren't settled. Whether a charge more positive than 0 is stable isn't known, since that turns on an energy that this method can't give.", "These numbers aren't settled, and are only for information. The charges that came out stable are +4, +3, −1 and −2. With the Fermi level at the valence-band top, the formation energy came out at 1.61 eV at a charge of +4, 1.96 eV at +3, 2.94 eV at +2, 4.11 eV at +1 and 3.35 eV or less at 0. A bound isn't a run's energy, but that of the next charge with a weakly bound carrier added. Counted from the valence-band top, the runs put the level (+4/+3) at 0.34 eV and the level (+3/−1) at 0.35 eV."]}, "run_times": {"this_property": ["Our DFT code, r²SCAN single point, 9 runs: from 10 s (8 atoms, 64 k-points) to 3.0 min (64 atoms, 1 k-point, spin-polarised) on 4 vCPUs (Intel Xeon), summing to 14 min.", "Our DFT code, HSE06 single point with band energies (8 atoms, 64 k-points, bands at 1 k-point): 25 s on 16 vCPUs (AMD EPYC).", "Our DFT code, r²SCAN single point with band energies (8 atoms, 128 k-points, bands at 4 k-points): 8 s on 4 vCPUs (AMD EPYC).", "Our DFT code, r²SCAN DFPT Γ-point phonons, permittivity and Born charges with their ground state (8 atoms, 100 k-points, further k-points of its own for the field's response): 25 s on 16 vCPUs (AMD EPYC).", "pydefect, finite-size charge corrections, 25 runs: 2 to 4 s each on 4 vCPUs, summing to 66 s.", "Its runs, timed or not, include those on the perfect crystal, and any on an element, but not those behind its hull of competing phases."]}}